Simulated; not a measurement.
{"formula": "GaPSe3S", "space_group": "P1", "property": "lattice thermal conductivity", "of": {"temperature_K": 300}, "method": {"name": "the phonons' Boltzmann equation with three-phonon, four-phonon and isotope scattering, and wave-like tunnelling between branches, on forces from r²SCAN+rVV10", "program": "The DFT code, phono3py 4.13 and FourPhonon 1.3, with our own scripts for the force constants", "known_error": "In our test of r²SCAN near 300 K on 44 crystals that are bonded in three dimensions, it lay typically 13% above single crystals' measured values and 50% above polycrystals', and one in ten was off by a factor of 2."}, "notes": ["Se and S are ordered here on sites with like surroundings, over which a real sample may mix them at random. The conductivity is the ordered model's. Scattering by disorder is left out, so the disordered alloy's may be several times lower, above all where it mixes unlike masses.", "The conductivity is a mean over directions, for the perfect lattice as it is at 0 K, whether or not that survives to this temperature.", "The force constants were fitted to the forces in 296 randomly displaced supercells, with Born charges found by perturbation theory with r²SCAN.", "The strongest bonds set the cubic forces' share, which says little of a loosely held atom.", "The carriers' medians are weighted by the heat that each mode carries, and that of the free path needn't be the product of the other two. These medians follow whichever modes still carry the heat, so more scattering can raise them.", "Branches are counted from the lowest at each wavevector.", "The phonons' mesh has 2,197 wavevectors, and a listed mode's share of the heat is that of all its equivalent wavevectors together. The modes nearest Γ also stand for the longer waves that the mesh misses, so their shares, and those of the lowest frequencies, depend on the mesh.", "Tunnelling between branches is in the conductivity, and is left out of the shares of the heat and of the medians.", "The grains' walls are taken to scatter every phonon. The values by axis within one grain include tunnelling.", "An element's sites are numbered in the order in which the structure lists them.", "Wavevectors q are in the reciprocal axes of the conventional cell.", "The remaining notes are on the crystal's structure and ground state.", "The gap in r²SCAN+rVV10 is typically 20 to 30% too narrow, by our tests."], "structure": {"cell": {"a": 5.661, "b": 5.732, "c": 6.074, "alpha": 118.14, "beta": 116.98, "gamma": 89.82}, "sites": [["Ga", "1a", 0, 0, 0], ["P", "1a", 0.2413, 0.7492, 0.5071], ["Se", "1a", 0.3675, 0.405, 0.2536], ["Se", "1a", 0.5888, 0.1162, 0.7542], ["Se", "1a", 0.8767, 0.8496, 0.2528], ["S", "1a", 0.1428, 0.6465, 0.7424]], "relaxed_in": "r²SCAN+rVV10", "starting_structure": "a calculated one from the Open Quantum Materials Database"}, "values": {"conductivity_W_per_m_K": 4.4, "conductivity_by_axis_W_per_m_K": {"a": 3.8, "b": 3.8, "c": 4.7}, "principal_conductivities_W_per_m_K": [3.7, 3.8, 5.7], "isotopically_pure_conductivity_W_per_m_K": 4.5, "conductivity_in_100_nm_grains_W_per_m_K": 2.7, "conductivity_by_axis_within_one_100_nm_grain_W_per_m_K": {"a": 2.4, "b": 2.4, "c": 2.9}, "frequency_below_which_heat_is_carried_in_100_nm_grains_cm-1": {"50%": 47, "90%": 104}, "percent_of_heat_by_the_lowest_three_branches_in_100_nm_grains": 79, "lattice_thermal_diffusivity_mm2_per_s": 3.0, "isochoric_heat_capacity_MJ_per_m3_K": 1.5, "heat_carriers": {"median_free_path_nm": 52, "median_speed_km_per_s": 2.1, "median_lifetime_ps": 24, "percent_of_heat_capacity_that_carries_half_the_heat": 1.5}, "frequency_below_which_heat_is_carried_cm-1": {"50%": 39, "90%": 82}, "percent_of_heat_by_frequency_cm-1": {"0 to 20": 16, "20 to 40": 37, "40 to 60": 28, "60 to 80": 9, "80 to 100": 4, "100 to 120": 2, "over 120": 5}, "percent_of_heat_by_branch": {"1": 35, "2": 27, "3": 24, "4": 3, "5": 3, "6": 2, "7 to 18": 6}, "modes_that_carry_the_most_heat": [{"branch": 3, "at": "q = (0, 0, 1/13)", "equivalent_wavevectors": 2, "frequency_cm-1": 19, "speed_km_per_s": 3.3, "lifetime_ps": 140, "percent_of_heat": 1.5}, {"branch": 3, "at": "q = (0, 1/13, 0)", "equivalent_wavevectors": 2, "frequency_cm-1": 21, "speed_km_per_s": 3.9, "lifetime_ps": 67, "percent_of_heat": 1.1}, {"branch": 1, "at": "q = (0, 1/13, 0)", "equivalent_wavevectors": 2, "frequency_cm-1": 9, "speed_km_per_s": 2.3, "lifetime_ps": 190, "percent_of_heat": 1.1}, {"branch": 1, "at": "q = (1/13, 0, 0)", "equivalent_wavevectors": 2, "frequency_cm-1": 10, "speed_km_per_s": 2.6, "lifetime_ps": 140, "percent_of_heat": 1.0}, {"branch": 3, "at": "q = (1/13, 0, 0)", "equivalent_wavevectors": 2, "frequency_cm-1": 21, "speed_km_per_s": 3.9, "lifetime_ps": 61, "percent_of_heat": 1.0}, {"branch": 3, "at": "q = (0, 1/13, −1/13)", "equivalent_wavevectors": 2, "frequency_cm-1": 21, "speed_km_per_s": 3.9, "lifetime_ps": 62, "percent_of_heat": 1.0}, {"branch": 1, "at": "q = (1/13, 0, −1/13)", "equivalent_wavevectors": 2, "frequency_cm-1": 10, "speed_km_per_s": 2.4, "lifetime_ps": 160, "percent_of_heat": 1.0}, {"branch": 3, "at": "q = (1/13, 0, −1/13)", "equivalent_wavevectors": 2, "frequency_cm-1": 22, "speed_km_per_s": 4.1, "lifetime_ps": 50, "percent_of_heat": 0.9}], "heat_capacity_weighted_anharmonic_linewidth_percent_of_frequency": 0.98, "cubic_forces_at_classical_thermal_displacements_percent_of_harmonic": 16, "four_phonon_percent_of_heat_carrying_phonons_scattering": 10, "tunnelling_percent_of_conductivity": 1}, "ground_state": {"method": "r²SCAN+rVV10", "program": "dft", "energy_above_hull_meV_per_atom": 0, "magnetic_order": "none"}, "notes_on_the_results": {"notes": ["The direction of the lowest principal value lies 15° from b.", "The conductivity would be 13% higher without four-phonon scattering, and unchanged in the relaxation-time approximation.", "Our own correction for the longest sound waves, which phono3py's mesh samples poorly, gives 9% of the conductivity.", "By the fitted force constants, the lowest optical mode at Γ is 64 cm⁻¹, with 87% of its kinetic energy on Se (39% on Se1 and 38% on Se3); and the lowest mode of the waves that double the cell, at q = (0, 1/2, 1/2), is 38 cm⁻¹, with 60% of its kinetic energy on Se (31% on Se1 and 25% on Se2), 22% on Ga and 10% on S. Under 40 cm⁻¹ the fit can be off by tens of cm⁻¹, and can hide a weak instability. A mode can be low because its atoms are heavy, so these shares needn't show which atom is held most loosely.", "A separate calculation of its harmonic spectrum, by frozen waves, found no imaginary mode at its own wavevectors."]}, "run_times": {"this_property": ["Drawing of randomly displaced supercells: 2 s on 4 vCPUs (AMD EPYC).", "r²SCAN+rVV10 single point, 92 runs: from 6 s (30 atoms, 9 k-points) to 14 s (30 atoms, 16 k-points) on 16 vCPUs (AMD EPYC), summing to 15 min.", "r²SCAN+rVV10 single point, 208 runs: from 5 s (18 atoms, 12 k-points) to 25 s (30 atoms, 2×2×2 k-mesh) on 4 vCPUs (AMD EPYC), summing to 47 min.", "r²SCAN DFPT permittivity and Born charges with their ground state (6 atoms, 5×5×5 k-mesh, further k-points of its own for the field's response): 28 s on 16 vCPUs (AMD EPYC).", "phono3py and FourPhonon, phonon Boltzmann transport with three-phonon scattering and randomly sampled four-phonon processes, after a fit of force constants to given forces (6 atoms, 2,197 three-phonon q-points): 9.5 min on 16 vCPUs (AMD EPYC).", "Together these used 9.8 vCPU-hours."]}}